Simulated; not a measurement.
{"formula": "RbBiCl14", "space_group": "P1", "property": "band gap", "method": {"name": "HSE06, without phonons or spin–orbit coupling, but for the values that name the coupling", "program": "dft", "known_error": "In our tests on 150 semiconductors to which it gave 1 to 4 eV, HSE06 missed the measured gap by 0.3 eV on average, and was up to about 1 eV too narrow in ionic ones."}, "notes": ["The change that spin–orbit coupling makes to the gap is from HSE06 made self-consistent with it.", "In our tests on 16 gaps under 4 eV, HSE06 with the coupling was 0.2 eV narrower than measured on average, and it can be 1 eV narrower in an ionic crystal.", "Coordinates of k are in the reciprocal axes of the conventional cell."], "caution": "The crystal's structure or ground state is in some doubt; see the notes after the results.", "structure": {"cell": {"a": 8.79, "b": 8.949, "c": 8.636, "alpha": 82.14, "beta": 64.01, "gamma": 50.38}, "sites": [["Rb", "1a", 0, 0, 0], ["Bi", "1a", 1.1018, 0.4382, 0.2612], ["Cl", "1a", 0.0993, 0.2093, 0.6086], ["Cl", "1a", 0.0522, 0.7935, 0.6556], ["Cl", "1a", -0.0881, 0.1827, 0.3931], ["Cl", "1a", 0.2963, 0.0807, 0.1028], ["Cl", "1a", 0.1476, 0.318, 0.7584], ["Cl", "1a", 0.4454, 0.3317, 0.2584], ["Cl", "1a", 0.547, 0.6206, 0.9233], ["Cl", "1a", 0.1993, 0.5037, 0.954], ["Cl", "1a", 0.5628, 0.6967, 0.6889], ["Cl", "1a", 0.7477, 0.9033, -0.1469], ["Cl", "1a", 0.6203, 0.748, 0.3169], ["Cl", "1a", 0.4897, 0.6259, 0.3011], ["Cl", "1a", 0.8541, 0.8323, 0.3529], ["Cl", "1a", 0.6256, 0.2816, 0.6127]], "relaxed_in": "r²SCAN+rVV10", "starting_structure": "a calculated one from the Alexandria database"}, "values": {"band_gap_eV": 3.72, "gap_type": "direct", "valence_top_at": "zone-boundary point k = (0.5, 0.5, 0)", "conduction_bottom_at": "zone-boundary point k = (0.5, 0.5, 0)", "least_direct_gap_eV": 3.72, "band_gap_with_spin_orbit_eV": 3.66, "least_direct_gap_with_spin_orbit_eV": 3.66}, "ground_state": {"method": "r²SCAN+rVV10", "program": "dft", "energy_above_hull_meV_per_atom": 47, "band_gap_eV": 2.67, "band_gap_with_spin_orbit_eV": 2.64, "magnetic_order": "none"}, "notes_on_the_results": {"notes": ["The remaining notes are on the crystal's structure and ground state.", "The crystal's relaxation moved far from the starting structure."]}, "run_times": {"this_property": ["HSE06 single point with band energies (16 atoms, 3×3×3 k-mesh, bands at 8 k-points): 58 s on 32 vCPUs (Intel Xeon).", "HSE06 single point with band energies (16 atoms, 12 k-points, bands at 3 k-points): 22 s on 16 vCPUs (Intel Xeon).", "HSE06+SOC single point with band energies (16 atoms, 12 k-points, bands at 3 k-points): 2.7 min on 32 vCPUs (Intel Xeon).", "Together these used 2.0 vCPU-hours."]}}